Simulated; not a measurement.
{"property": "core-level binding energies and their shifts (XPS)", "surface": "bare In₀.₅Ga₀.₅As(110)", "species": "SiH2I2 (diiodosilane), after a reaction on the surface. It is split into H2ISi (bonded to the surface's As) and I (bonded to the surface's In). Within the adsorbate 1 I–Si bond opened.", "structure_from": "r²SCAN+rVV10 in our DFT code relaxed it, after a search with a learned potential. That search was for the whole adsorbate and met this product on the way, so other products may lie lower, and the barrier to it wasn't calculated. In that functional it lies at -1.80 eV from the clean slab and the free adsorbate.", "series": ["Core levels of the products of the adsorption of the disubstituted silanes, SiH2X2, on bare In₀.₅Ga₀.₅As(110), changing the group X", "Core levels of the products of the adsorption of SiH2I2 on the bare (110) faces of zinc-blende semiconductors, changing the compound"], "slab": "The slab was cut from the bulk crystal, with 5 atomic layers and a bare, relaxed back. The lowest 2 are held. Here its cell has 30 As, 15 In, 15 Ga, Si, 2 H and 2 I in all, on 1.46 nm², which makes 0.69 of the added species per nm². The alloy is modelled as ordered, with alternate cube planes of In and Ga, so that the two alternate along the face's chains.", "definition": "A binding energy is the energy that takes one electron out of that atom's core shell, with the other electrons relaxed and the nuclei held, as in the main line of an X-ray photoelectron spectrum (XPS). It counts from the clean face's vacuum level, with the substrate's own lines held where they are on the clean face, as spectra are aligned in practice. A measured spectrum counts from the sample's Fermi level, and so lies several eV lower, so it's the distances between the lines here, the substrate's included, that compare with one. A shift is this line less the other, so that a positive one is a higher binding energy. Its initial-state part is the change in the depth of the shell's Kohn–Sham level without a hole, and its final-state part is the rest, which is negative where the hole is better screened. Satellites, multiplets and vibrations are left out.", "method": "Plane-wave PAW DFT in VASP 6.6.1, in r²SCAN, HSE06 and PBEsol, all on that one structure, with a cutoff of 450 eV, real-space projectors, Gaussian smearing of 0.05 eV, a shifted 2×2 mesh, and the Coulomb kernel cut off across the vacuum. The PAW files are As_GW, In_d, Ga_d, Si_GW, H and I. Each energy is the difference of two self-consistent total energies, with and without the hole (ΔSCF). The hole is spherical and has no spin, and the rest of the core is frozen. The runs have no spin. The electron leaves the slab. Our own classical correction turns the thin slab, with a hole in every cell, into a thick solid with one hole. It treats the hole as a charge in a layered dielectric (after Komsa and Pasquarello, Phys. Rev. Lett. 110, 095505, 2013), whose permittivity is the slab's own answer to a field in r²SCAN. With a hole the bands' fillings are held, with few or no empty bands, so VASP's warnings of too few bands and of their order are expected. The energy is minimised until a step gains under 3 meV, or for at most 16 steps (twice, if those still gain over 30), in PBEsol from the ground state's orbitals, and then in each other functional from the last one's. That aims at the state which grows out of the ground state, though where the hole pulls an empty level down, electrons can drift into it. HSE06 took one point of that mesh, plus r²SCAN's change from there to the whole mesh. Charges are Bader's, from critic2, and count the hole's own. They're only a rough guide to a shift, since a hole makes its atom's basin swell, and the border between two atoms of one element moves easily. So a species' gain of Bader electrons overstates what the hole draws from the slab, most of all where its atom is bonded to the surface. A bond here is a distance within about 0.4 Å of the sum of two covalent radii. For H that is 0.3 Å, so a line's fragment may be named without an H that bridges to the surface.", "scale": "The calculation gives only differences, so each functional is made to match one measured line of each element, which no shift depends on: Si 2p3/2 at 107.1 eV in SiH4 gas (our estimate from the 107.3 eV that Ozaki et al., 2016 give for Si 2p, which we take for the doublet's centre); I 3d5/2 at 627.56 eV in HI gas (as given by Beach, 1985); In 3d5/2 at 443.9 eV from the Fermi level in indium (as given by the X-Ray Data Booklet), with HSE06 made to match r²SCAN on InMe3 gas instead; As 3d5/2 at 41.7 eV from the Fermi level in arsenic (as given by the X-Ray Data Booklet), with HSE06 made to match r²SCAN on AsH3 gas instead; Ga 2p3/2 at 1116.4 eV from the Fermi level in gallium (as given by the X-Ray Data Booklet), with HSE06 made to match r²SCAN on GaMe3 gas instead. ", "known_errors": "Our lab check was on bare and ended faces of Si, Ge, diamond and SiC, small organic molecules on Si and Ge, and bare III–V faces. r²SCAN missed 31 measured shifts between two lines of one element in one sample by 0.12 eV on average, or 25% of their mean size (HSE06 by 0.12 eV and PBEsol by 0.14 eV), and by 0.6 at most, and had the right sign in 24 of the 25 of 0.2 eV or more. It missed 6 distances between lines of unlike elements by 0.17 eV on average, or 0.06% (HSE06 by 0.16 eV and PBEsol by 0.24 eV), and by 0.3 at most. In a change of those from one species or surface to another it missed by 0.23 eV, or 25% of the changes' mean size. That met our own marks. It had no case like this one, with such a species on this sort of substrate, so these values' errors may be larger. The scale of In, As and Ga is set in a metallic crystal, and carries over to other materials less well. On such scales r²SCAN's binding energies of gases were off from measurements by -0.1 to +0.1 eV for Sn, -1.2 to -0.3 eV for Ti, -1.1 to -0.3 eV for Cr, +0.3 to +0.4 eV for Fe and +0.2 to +0.9 eV for Co (at most 0.3%), and no other element was tested. A distance between such a line and another element's has that error too, and shifts between like compounds should be surer. On the molecules by which we chose the PAW files, r²SCAN's shifts differed on average from those of all-electron PySCF, whose whole core relaxes, by 0.18 eV for Si (7%; 6 molecules; 0.11 eV in the final-state part alone), 0.05 eV for I (1%; 3 molecules; 0.32 eV in the final-state part alone), 0.04 eV for In (2%; 3 molecules; 0.08 eV in the final-state part alone), 0.07 eV for As (3%; 3 molecules; 0.03 eV in the final-state part alone) and 0.04 eV for Ga (2%; 4 molecules; 0.29 eV in the final-state part alone). In tests on a few insulators and semiconductors, a line moved by 0.03 eV on average and 0.16 at most with the holes twice as far apart, at the same coverage (21 holes, in PBEsol); by 0.03 eV on average and 0.10 at most with a thicker slab (9 holes, in PBEsol); by 0.01 eV on average and 0.08 at most with a finer k-mesh (15 holes, in PBEsol); by 0.03 eV on average and 0.13 at most with a cutoff of 600 eV and exact projectors (9 holes, in r²SCAN). Between our thin slabs of one compound, the distance of the substrate's own lines from each other varies by up to about 0.4 eV (0.7 in SrTiO₃). No shift of a surface species from a free molecule was checked against measurements, and such a one also has the error of the face's vacuum level. The lines are for this coverage, and include the field of the species in the other cells. In three PBEsol tests outside metals, a quarter of the coverage moved a line by 0.14 to 0.37 eV, or 14 to 27% of the species' change to the vacuum level. A line also depends on its structure: bonds 0.02 Å shorter moved one molecule's Hf 4f by 0.22 eV.", "substrate": {"about": "Its own lines are of a hole on one atom near the clean slab's middle, which is only 4 Å under its outermost atoms, moved by their initial-state shifts to the mean of that element's atoms there.", "binding_energy_eV": {"In 3d5/2": {"r²SCAN": 449.01, "HSE06": 448.97, "PBEsol": 448.91}, "Ga 2p3/2": {"r²SCAN": 1121.79, "HSE06": 1121.81, "PBEsol": 1121.62}, "As 3d5/2": {"r²SCAN": 45.48, "HSE06": 45.52, "PBEsol": 45.56}}, "electronic_permittivity_in_the_slab's_middle_in_r²SCAN": 12.0, "change_of_the_vacuum_level_from_the_clean_face's_in_r²SCAN_eV": 0.15}, "lines": [{"line": "Si 2p3/2", "atom": "Si1", "which_is": "Si in H2ISi, bonded to 2 H and I, and to As of the surface", "atoms_like_it_with_itself": 1, "bond_lengths_ang": {"H": [1.48, 1.48], "I": [2.5], "surface As": [2.33]}, "height_over_the_clean_face's_outermost_heavy_atom_ang": 1.3, "binding_energy_eV": {"r²SCAN": 105.99, "HSE06": 106.04, "PBEsol": 105.87}, "shifts": [{"from": "free SiH2I2's Si bonded to 2 H and 2 I", "eV": {"r²SCAN": -2.03, "HSE06": -2.03, "PBEsol": -2.1}, "initial-state_part_in_r²SCAN_eV": -0.08, "final-state_part_in_r²SCAN_eV": -1.95}], "in_r²SCAN": {"bader_charge_without_and_with_the_hole_e": [2.12, 0.85], "species'_gain_of_bader_electrons_with_the_hole": 0.9, "correction_for_the_hole's_images_already_included_eV": 2.17}}, {"line": "I 3d5/2", "atom": "I2", "which_is": "I, bonded to In of the surface", "atoms_like_it_with_itself": 1, "bond_lengths_ang": {"surface In": [2.73]}, "height_over_the_clean_face's_outermost_heavy_atom_ang": 2.0, "binding_energy_eV": {"r²SCAN": 623.75, "HSE06": 623.73, "PBEsol": 623.78}, "shifts": [{"from": "free SiH2I2's I bonded to Si", "eV": {"r²SCAN": -2.89, "HSE06": -2.92, "PBEsol": -2.87}, "initial-state_part_in_r²SCAN_eV": -0.9, "final-state_part_in_r²SCAN_eV": -1.99}], "in_r²SCAN": {"bader_charge_without_and_with_the_hole_e": [-0.49, 0.12], "species'_gain_of_bader_electrons_with_the_hole": 0.34, "correction_for_the_hole's_images_already_included_eV": 2.26}}, {"line": "I 3d5/2", "atom": "I3", "which_is": "I in H2ISi, bonded to Si", "atoms_like_it_with_itself": 1, "bond_lengths_ang": {"Si": [2.5]}, "height_over_the_clean_face's_outermost_heavy_atom_ang": 1.8, "binding_energy_eV": {"r²SCAN": 625.31, "HSE06": 625.29, "PBEsol": 625.24}, "shifts": [{"from": "free SiH2I2's I bonded to Si", "eV": {"r²SCAN": -1.33, "HSE06": -1.35, "PBEsol": -1.41}, "initial-state_part_in_r²SCAN_eV": 0.61, "final-state_part_in_r²SCAN_eV": -1.94}], "in_r²SCAN": {"bader_charge_without_and_with_the_hole_e": [-0.52, 0.08], "species'_gain_of_bader_electrons_with_the_hole": 0.42, "correction_for_the_hole's_images_already_included_eV": 2.24}}, {"line": "In 3d5/2", "atom": "In4", "which_is": "surface In bonded to 3 As, and to I of the species", "atoms_like_it_with_itself": 1, "bond_lengths_ang": {"As": [2.6, 2.63, 2.75], "species I": [2.73]}, "height_over_the_clean_face's_outermost_heavy_atom_ang": -0.3, "binding_energy_eV": {"r²SCAN": 449.22, "HSE06": 449.21, "PBEsol": 449.11}, "shifts": [{"from": "the substrate's own line", "eV": {"r²SCAN": 0.22, "HSE06": 0.23, "PBEsol": 0.2}, "initial-state_part_in_r²SCAN_eV": 0.02, "final-state_part_in_r²SCAN_eV": 0.2}], "in_r²SCAN": {"bader_charge_without_and_with_the_hole_e": [0.88, 0.97], "correction_for_the_hole's_images_already_included_eV": 2.07}}, {"line": "As 3d5/2", "atom": "As5", "which_is": "surface As bonded to Ga and 2 In, and to Si of the species", "atoms_like_it_with_itself": 1, "bond_lengths_ang": {"Ga": [2.47], "In": [2.67, 2.75], "species Si": [2.33]}, "height_over_the_clean_face's_outermost_heavy_atom_ang": -0.4, "binding_energy_eV": {"r²SCAN": 46.0, "HSE06": 46.07, "PBEsol": 46.03}, "shifts": [{"from": "the substrate's own line", "eV": {"r²SCAN": 0.52, "HSE06": 0.55, "PBEsol": 0.47}, "initial-state_part_in_r²SCAN_eV": 0.29, "final-state_part_in_r²SCAN_eV": 0.23}], "in_r²SCAN": {"bader_charge_without_and_with_the_hole_e": [-0.91, -0.97], "correction_for_the_hole's_images_already_included_eV": 2.06}}], "agreement_of_the_functionals": {"shifts_whose_sign_they_agree_on": 5, "shifts_whose_sign_they_disagree_on": 0, "their_mean_span": "0.06 eV, or 4% of the shifts' mean size"}, "clean_face's_top_atoms'_binding_energies_in_r²SCAN_eV": ["As bonded to Ga and 2 In, 0.0 Å deep: 45.30", "In bonded to 3 As, 0.7 Å deep: 449.34", "As bonded to 2 Ga and In, 0.2 Å deep: 45.30"], "structure": {"about": "In Å, with z along the outward normal. The atoms with lines are numbered, and the rest of the species and the slab's nearest atoms follow.", "cell_ang": [[10.16, 0.0, 0.0], [-0.061, 14.347, 0.0], [0.0, 0.0, 22.0]], "atoms": ["Si1 0.00 0.00 0.00", "I2 -4.58 -2.00 0.70", "I3 -1.12 2.18 0.52", "In4 -3.90 -0.61 -1.56", "As5 -1.20 -1.08 -1.68", "H 1.38 0.37 -0.40", "H 0.00 -0.71 1.29", "Ga 0.11 -3.13 -2.15", "As -4.49 1.92 -1.44", "As -4.57 -1.98 -3.70", "In -0.30 0.38 -3.72", "Ga -6.82 1.89 -2.09", "In -0.15 4.17 -1.85", "As 2.31 0.26 -3.59"]}, "run_times": ["the ground state of a slab in VASP, in PBEsol and then r²SCAN, with its answer to a field (65 atoms): 1,328 s on 16 vCPUs (AMD EPYC).", "the ground state of a slab in VASP, in PBEsol and then r²SCAN and then HSE06 (65 atoms): 2,011 s on 16 vCPUs (AMD EPYC).", "a core hole of a slab in VASP, in PBEsol and then r²SCAN, 5 runs (65 atoms): 446 to 810 s each on 16 vCPUs (AMD EPYC, Intel Xeon).", "a core hole of a slab in VASP, in PBEsol and then r²SCAN and then HSE06, 5 runs (65 atoms): 789 to 1,443 s each on 16 vCPUs (AMD EPYC, Intel Xeon)."]}